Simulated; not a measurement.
{"formula": "MoGa4", "space_group": "Im-3m", "property": "surface energy and work function", "of": {"face": "(2 1 1)", "terminations": ["2 Ga, with MoGa2 at 1.19 Å beneath it as cut", "MoGa2, with 2 Ga at 1.19 Å beneath it as cut"]}, "method": {"name": "r²SCAN on a slab", "program": "dft", "known_error": "In our r²SCAN tests, work functions were 0.2 eV too low on average and up to 0.7 (37 faces of 16 crystals), and five elements' mean surface energies within 21% of measurement; compounds' are untested."}, "notes": ["The surface stress is rough: in our test on one face of a metal, it went from 0.8 to 1.9 N/m with the mesh and the thickness.", "The cut breaks 19.2 Ga–Ga (2.92 Å) and 9.6 Mo–Ga (2.53 Å) bonds per nm², for the two new faces together.", "The slab's two sides differ, so its energy and stress are their means, and any pair of numbers is in the order of the terminations.", "The slab is bare and stoichiometric. A learned potential (PET-OMat) chose its cut and starting positions, from which r²SCAN relaxed it, with its middle held. A reconstruction may have been missed, and no other thickness was tried."], "caution": "Some of these results are doubtful; see the notes after them.", "structure": {"cell": {"a": 5.835}, "sites": [["Mo", "2a", 0, 0, 0], ["Ga", "8c", 0.25, 0.25, 0.25]], "relaxed_in": "r²SCAN", "starting_structure": "a calculated one, made by putting other elements into a structure from the Materials Project or the Crystallography Open Database and relaxing it with the learned potential PET-OMat", "slab": {"atoms": 60, "thickness_A": 14.3, "surface_cell": {"a": 8.25, "b": 10.11, "gamma": 90.0}}}, "values": {"mean_surface_energy_J_per_m2": 1.46, "work_function_eV": [4.35, 4.09], "mean_tensile_surface_stress_averaged_over_directions_N_per_m": 0.3, "outer_atoms_move_out_from_slab_middle_A": [{"Ga": -0.41}, {"Mo": -0.07, "Ga": {"least": -0.77, "greatest": 0.03}}]}, "ground_state": {"method": "r²SCAN", "program": "dft", "energy_above_hull_meV_per_atom": 0, "magnetic_order": "none"}, "notes_on_the_results": {"notes": ["Relaxing forms new Mo–Ga bonds of 2.67 Å in place of severed ones, and doubles the face's cell.", "It moves Ga atoms by up to 2.0 Å, so the values are of a face that has rearranged, and may no longer end as it was cut.", "The remaining notes are on the crystal's structure and ground state.", "Learned potentials relaxed some other structures of this formula and put them higher, and DFT didn't calculate them, so one may still be lower.", "The ground state's bands, in r²SCAN, touch or overlap only slightly, and that functional can close a real gap."]}, "run_times": {"this_property": ["The learned potential PET-OMat, first guess at the structure, which DFT may not use (5 atoms): 13 s on 4 vCPUs (AMD EPYC).", "The learned potential PET-OMat, screening and relaxations of candidate slabs, 3 runs (at most 112 atoms): from 46 s (1 face) to 3.2 min (7 faces) on 16 vCPUs (AMD EPYC), summing to 5.1 min.", "r²SCAN relaxation in a fixed cell, 5 runs (cell with vacuum): from 23 s (20 atoms, 64 k-points, 4 steps) to 4.8 min (60 atoms, 20 k-points, 9 steps) on 16 vCPUs, summing to 8.6 min.", "r²SCAN single point, 8 runs: from 16 s (20 atoms, 121 k-points, cell with vacuum) to 3.2 min (60 atoms, 42 k-points, cell with vacuum) on 16 vCPUs, summing to 7.8 min.", "r²SCAN single point (5 atoms, 1,936 k-points): 44 s on 4 vCPUs (Intel Xeon).", "Together these used 5.8 vCPU-hours.", "These runs were for 5 cuts of its faces together."]}}